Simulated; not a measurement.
{"formula": "TiTaNb3", "space_group": "C2/m", "property": "electric field gradients and quadrupole couplings", "method": {"name": "r²SCAN", "program": "dft", "known_error": "In our tests on 74 crystals, 83 quadrupole couplings of various elements lay typically 10% from the measured ones, and within 25% four times in five, though small ones can be far off."}, "notes": ["The gradients are for atoms at rest. Vzz is the tensor's principal value of largest size. A coupling is the size of eQVzz/h, for the isotope's tabulated quadrupole moment Q (Stone, IAEA, INDC(NDS)-0833, 2021). A site's number counts its element's sites in the structure's order.", "Spin–orbit coupling is left out, which can move the gradients at and beside Ta. In our tests it moved some heavy elements' by next to nothing, and Bi's in Bi₂Se₃ by over half."], "caution": "Some of these results are doubtful; see the notes after them.", "structure": {"cell": {"a": 13.954, "b": 4.613, "c": 5.768, "beta": 106.13}, "sites": [["Ti", "4i", 0.1018, 0, 0.1567], ["Ta", "4i", 0.3045, 0, 0.46], ["Nb", "4i", 0.0988, 0, 0.6509], ["Nb", "4i", 0.2953, 0, 0.9474], ["Nb", "4i", 0.493, 0, 0.2414]], "relaxed_in": "r²SCAN", "starting_structure": "a calculated one from the Alexandria database"}, "values": {"sites": {"Ti": {"Vzz_1e21_V_per_m2": -0.32, "asymmetry": 0.71, "isotope": "49Ti", "quadrupole_coupling_size_MHz": 1.88, "highest_NQR_line_MHz": 0.382}, "Ta": {"Vzz_1e21_V_per_m2": 1.06, "asymmetry": 0.38, "isotope": "181Ta", "quadrupole_coupling_size_MHz": 81.2, "highest_NQR_line_MHz": 17.1}, "Nb1": {"Vzz_1e21_V_per_m2": -1.1, "asymmetry": 0.86, "Vzz_axis": "at 63° to its shortest bond (to Nb)", "isotope": "93Nb", "quadrupole_coupling_size_MHz": 8.49, "highest_NQR_line_MHz": 1.33}, "Nb2": {"Vzz_1e21_V_per_m2": -3.59, "asymmetry": 0.19, "Vzz_axis": "towards a neighbouring Ta", "isotope": "93Nb", "quadrupole_coupling_size_MHz": 27.8, "highest_NQR_line_MHz": 4.62}, "Nb3": {"Vzz_1e21_V_per_m2": 2.35, "asymmetry": 0.31, "Vzz_axis": "along b", "isotope": "93Nb", "quadrupole_coupling_size_MHz": 18.2, "highest_NQR_line_MHz": 3.01}}}, "ground_state": {"method": "r²SCAN", "program": "dft", "energy_above_hull_meV_per_atom": 19, "magnetic_order": "none"}, "notes_on_the_results": {"notes": ["By Löwdin's projections, Nb1's d orbitals hold 4.47 electrons, and dxy + dx²−y² − (dxz + dyz)/2 − dz² is +0.05, with z along the axis of Vzz; Nb2's d orbitals hold 4.47 electrons, and dxy + dx²−y² − (dxz + dyz)/2 − dz² is +0.03, with z along the axis of Vzz; Nb3's d orbitals hold 4.45 electrons, and dxy + dx²−y² − (dxz + dyz)/2 − dz² is −0.03, with z along the axis of Vzz. These counts move charge from anions to cations, so they compare only between sites with like neighbours, and to about 0.03 electron. A positive imbalance makes Vzz more positive, but uneven p orbitals, which aren't counted, often outweigh it.", "At Ti and Ta, a coarser mesh of k-points may change the gradient by up to a quarter, or by 0.04 × 10²¹ V/m² where it is small.", "Where the asymmetry is near 1, Vzz's sign and axis say little."]}, "run_times": {"this_property": ["r²SCAN single point with electric field gradients, 2 runs (10 atoms): 21 s (1,188 k-points) and 40 s (2,520 k-points) on 16 vCPUs (AMD EPYC).", "r²SCAN single point (10 atoms, 576 k-points): 15 s on 16 vCPUs (AMD EPYC).", "Together these used 20 vCPU-minutes."]}}